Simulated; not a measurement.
{"formula": "La2TiPt4Sn3", "space_group": "P-4m2", "property": "relaxed structure and formation energy", "method": {"name": "r²SCAN", "program": "our DFT code", "known_error": "On alloys and other crystals with few anions or none in our tests, it missed measured formation enthalpies by 0.05 eV per atom and volumes by 1.5% on average. Its competing phases and elements may have used any of our builds. Put on one zero, their energies agreed within 0.13 meV per atom in nine of ten, but about one magnetic run in fifty ended in another state."}, "notes": ["A learned potential took the relaxation's first steps, and DFT finished it. No distortion of lower symmetry was looked for, except any that an order of spins or orbitals brings, so the crystal may be unstable against one.", "The values with spin–orbit coupling rest on a further run, with no atom moved and the spins started along c. All the others leave it out. In our tests on six compounds, our DFT code and VASP differed by 0.01 eV per atom on average in the coupling's effect on the formation energy.", "The hull is built from a list of measured and predicted phases of these elements, in the same method. Most of those were relaxed by a learned potential and then loosely by DFT, which in a few left the potential's cell as it was.", "In our tests the cohesive energies of 22 transition metals missed by 0.4 eV per atom on average, and a compound carries its elements' errors in proportion.", "The states at the Fermi level are averaged over about 0.1 eV.", "A label such as Pt1 counts that element's sites, in the structure's order.", "Our list of phases has no other structure of this formula, so none was compared.", "r²SCAN puts grey tin, the reference for Sn, about 0.1 eV per atom too far below white tin, the metal (against the real difference in Mehl et al., arXiv:2010.07168). So a metal's formation energy can be about 0.1 eV too high for each Sn atom, as our fit to measured intermetallics also finds, with a wide scatter. That changes its energy above the hull only where elemental Sn is a competing phase.", "r²SCAN can give a metal moments that are too large, or that the real one lacks, and can choose the wrong order."], "values": {"formation_energy_eV_per_atom": -0.977, "energy_above_hull_meV_per_atom": 82, "cohesive_energy_eV_per_atom": 5.48, "band_gap_eV": 0.0, "states_at_fermi_level_per_eV_per_atom": 0.6, "unenhanced_sommerfeld_coefficient_mJ_per_K2_per_mol_of_atoms": 1.42, "density_g_per_cm3": 10.93, "volume_Å3_per_atom": 22.21, "magnetic_order": "antiferromagnetic", "kind_of_order_is_decided_in_this_method": true, "net_moment_μB_per_formula_unit": 0.0, "formation_energy_with_spin_orbit_eV_per_atom": -0.959, "band_gap_with_spin_orbit_eV": 0.0, "states_at_fermi_level_with_spin_orbit_per_eV_per_atom": 0.62, "dimensions_of_bonding": 3, "is_polar": false, "nearest_neighbours_Å": {"Pt–Sn": 2.61, "Ti–Pt": 2.65, "La–Sn": 3.44}, "neighbours": {"La": "6 Sn (4 at 3.44 and 2 at 3.56 Å), 8 Pt (4 at 3.48 and 4 at 3.50 Å) and 2 Ti at 3.56 Å [1 more Sn at 4.03 Å]", "Ti": "4 Pt at 2.65 Å, 4 Sn at 3.22 Å and 4 La at 3.56 Å [distorted cuboctahedron]", "Pt1 and Pt2": "4 Sn at 2.67 Å, 4 Pt at 3.22 Å and 4 La at 3.48 Å", "Pt3": "3 Sn (1 at 2.61 and 2 at 2.65 Å), 2 Ti at 2.65 Å and 4 La at 3.50 Å", "Sn1": "4 Pt at 2.65 Å, 4 Ti at 3.22 Å and 4 La at 3.56 Å [distorted cuboctahedron]", "Sn2": "5 Pt (1 at 2.61 and 4 at 2.67 Å) and 4 La at 3.44 Å [1 more La at 4.03 Å]"}, "lowest_mixture_of_other_formulas": [{"formula": "LaPtSn", "space_group": "P-62m", "share_of_atoms": 0.42, "formation_energy_eV_per_atom": -1.159, "structure_is_from": "the Materials Project"}, {"formula": "LaPt2Sn2", "space_group": "P2_1/c", "share_of_atoms": 0.3, "formation_energy_eV_per_atom": -0.991, "structure_is_by_analogy": true}, {"formula": "Ti3Pt5", "space_group": "Ibam", "share_of_atoms": 0.16, "formation_energy_eV_per_atom": -1.021, "structure_is_from": "the Materials Project"}, {"formula": "TiPtSn", "space_group": "F-43m", "share_of_atoms": 0.12, "formation_energy_eV_per_atom": -0.935, "structure_is_from": "the Materials Project"}], "energy_above_that_mixture_meV_per_atom": 82}, "structure": {"cell": {"a": 4.547, "c": 10.739}, "sites": [["La", "2g", 0, 0.5, 0.2553], ["Ti", "1a", 0, 0, 0], ["Pt", "1c", 0.5, 0.5, 0.5], ["Pt", "1d", 0, 0, 0.5], ["Pt", "2g", 0, 0.5, 0.8734], ["Sn", "1b", 0.5, 0.5, 0], ["Sn", "2g", 0, 0.5, 0.6301]], "relaxed_in": "r²SCAN", "before_relaxation": {"source": "a calculated one from the Alexandria database", "space_group": "P-4m2", "cell": {"a": 4.6, "c": 10.632}, "sites": [["La", "2g", 0, 0.5, 0.2541], ["Ti", "1a", 0, 0, 0], ["Pt", "1c", 0.5, 0.5, 0.5], ["Pt", "1d", 0, 0, 0.5], ["Pt", "2g", 0, 0.5, 0.8745], ["Sn", "1b", 0.5, 0.5, 0], ["Sn", "2g", 0, 0.5, 0.6295]]}}, "notes_on_the_results": {"notes": ["The formation energy is relative to double hcp La, ω-Ti (lower in r²SCAN than its usual form), fcc Pt and grey Sn."]}, "run_times": {"relaxation_and_ground_state": ["The learned potential PET-MAD, first guess at the structure, which DFT may not use (10 atoms): 14 s on 4 vCPUs (AMD EPYC).", "Our DFT code, r²SCAN single point, 4 runs: from 18 s (10 atoms, 144 k-points, light settings) to 60 s (20 atoms, 72 k-points, spin-polarised, light settings) on 4 vCPUs (Intel Xeon), summing to 2.4 min.", "Our DFT code, r²SCAN single point, 5 runs (spin-polarised): from 13 s (10 atoms, 384 k-points) to 1.8 min (20 atoms, 256 k-points) on 16 vCPUs, summing to 5.3 min.", "Our DFT code, r²SCAN relaxation, 2 runs (spin-polarised): 37 s (10 atoms, 196 k-points, 5 steps) and 3.2 min (20 atoms, 256 k-points, 4 steps) on 16 vCPUs (Intel Xeon).", "Our DFT code, r²SCAN single point, 2 runs (20 atoms, 72 k-points, spin-polarised, light settings): 6.0 to 8.5 min each on 4 vCPUs (Intel Xeon).", "Our DFT code, r²SCAN single point with band energies (20 atoms, 256 k-points, bands at 75 k-points, spin-polarised): 3.3 min on 16 vCPUs (Intel Xeon).", "Our DFT code, r²SCAN single point with density of states (20 atoms, 50 k-points, 400-point k-mesh for the density of states, spin-polarised): 84 s on 16 vCPUs (Intel Xeon).", "Our DFT code, r²SCAN+SOC single point with density of states (20 atoms, 50 k-points, 400-point k-mesh for the density of states): 1.8 min on 16 vCPUs (Intel Xeon).", "Together these used 5.3 vCPU-hours."]}}